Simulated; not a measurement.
{"formula": "Ba3BP3O12", "space_group": "Ibca", "property": "electronic permittivity and Born charges", "method": {"name": "HSE06 perturbation theory, with the ions held, on the structure from r²SCAN", "program": "dft", "known_error": "In our tests of HSE06 on 19 crystals without moments, the electronic permittivity was typically 2% from the measured one, and at worst 35% too low."}, "notes": ["The indices and the reflectance, at normal incidence, hold well below the gap and above the vibrations, and the polarisability is by Clausius and Mossotti's relation. A single permittivity is a mean over directions, and the single index and the reflectance follow from the mean electronic permittivity. The principal indices are listed lowest first, and the birefringence is their spread.", "Tensors have x along a and y in the plane of a and b, and a Born tensor is that of the atom at its site's listed position, with a row for each direction of the field. An element's sites are numbered in the structure's order.", "The structure's stability wasn't tested in HSE06.", "The remaining notes are on the crystal's structure and ground state.", "The gap in r²SCAN is typically 20 to 30% too narrow, by our tests."], "values": {"electronic_permittivity": 2.61, "refractive_index": 1.62, "principal_refractive_indices": [1.6, 1.619, 1.63], "birefringence": 0.03, "reflectance_below_the_gap": 0.056, "electronic_polarisability_Å3_per_formula_unit": 23.7, "electronic_permittivity_tensor": [[2.62, 0, 0], [0, 2.66, 0], [0, 0, 2.56]], "born_charges_e": [{"site": "Ba1", "mean": 2.69, "tensor": [[2.63, 0, 0.1], [0, 2.73, 0], [0.02, 0, 2.72]]}, {"site": "Ba2", "mean": 2.67, "tensor": [[2.7, 0.03, 0.1], [0.04, 2.85, -0.01], [0.14, 0.06, 2.46]]}, {"site": "B", "mean": 2.62, "tensor": [[2.5, -0.49, 0], [0.38, 2.57, 0], [0, 0, 2.8]]}, {"site": "P1", "mean": 3.49, "tensor": [[3.58, 0, -0.28], [0, 3.72, 0], [-0.15, 0, 3.16]]}, {"site": "P2", "mean": 3.29, "tensor": [[3.3, 0.07, 0.04], [-0.07, 3.33, -0.16], [-0.05, -0.11, 3.23]]}, {"site": "O1", "mean": -1.78, "tensor": [[-1.73, 0.46, -0.47], [0.34, -1.8, 0.77], [-0.42, 0.76, -1.8]]}, {"site": "O2", "mean": -1.71, "tensor": [[-1.54, -0.13, 0.22], [-0.2, -1.55, 0.25], [0.31, 0.24, -2.05]]}, {"site": "O3", "mean": -1.69, "tensor": [[-2.07, -0.43, -0.15], [-0.45, -1.71, -0.21], [-0.16, -0.18, -1.29]]}, {"site": "O4", "mean": -1.76, "tensor": [[-1.77, 0.32, 0.82], [0.36, -1.68, -0.45], [0.76, -0.47, -1.82]]}, {"site": "O5", "mean": -1.69, "tensor": [[-1.76, 0.43, -0.22], [0.38, -2.09, 0.15], [-0.22, 0.23, -1.2]]}, {"site": "O6", "mean": -1.72, "tensor": [[-1.47, -0.22, 0.26], [-0.22, -1.85, 0.25], [0.24, 0.2, -1.86]]}]}, "structure": {"cell": {"a": 7.094, "b": 14.318, "c": 22.33}, "sites": [["Ba", "8d", 0.25, 0.0676, 0], ["Ba", "16f", 0.1496, 0.1133, 0.3238], ["B", "8e", 0, 0.25, 0.0833], ["P", "8d", 0.25, 0.3226, 0], ["P", "16f", 0.1624, 0.1231, 0.1597], ["O", "16f", -0.0014, 0.1645, 0.1177], ["O", "16f", 0.0516, 0.0752, 0.2095], ["O", "16f", 0.0982, 0.1175, 0.4719], ["O", "16f", 0.1714, 0.2502, 0.5463], ["O", "16f", 0.2078, 0.2002, 0.8185], ["O", "16f", 0.2284, 0.0516, 0.878]], "relaxed_in": "r²SCAN", "starting_structure": "a measured one from the Crystallography Open Database"}, "ground_state": {"method": "r²SCAN", "program": "dft", "energy_above_hull_meV_per_atom": 3, "magnetic_order": "none"}, "run_times": {"this_property": ["HSE06 single point (76 atoms, 3 k-points): 53 s on 16 vCPUs (Intel Xeon).", "HSE06 DFPT permittivity and Born charges with their ground state (76 atoms, 3 k-points, further k-points of its own for the field's response): 3.1 min on 32 vCPUs (Intel Xeon).", "Together these used 1.9 vCPU-hours."]}}